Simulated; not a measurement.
{"formula": "Sr2NiHfS5", "space_group": "Cmc2_1", "property": "refractive index and optical absorption", "method": {"name": "r²SCAN by independent particles, moved to HSE06's gap, without excitons, local fields, phonons or spin–orbit coupling", "program": "dft", "known_error": "We have no test on magnets, and in our tests on 54 other crystals with direct gaps over 1.2 eV, it missed the refractive index measured below the gap by 3% on average."}, "notes": ["HSE06 can open a false gap in a magnetic chalcogenide, pnictide or intermetallic compound of V, Cr, Fe, Co or Ni that is really a metal, or make a real gap far too wide: in one of our tests three times the measured one.", "The onsets share the error of HSE06's gap. In our tests on 44 magnetic insulators of 3d metals, HSE06 missed the measured gap, mostly an edge of absorption, by 0.7 eV on average, and was usually too wide.", "The remaining notes are on the crystal's structure and ground state.", "r²SCAN's large moments can open a gap in a chalcogenide or pnictide of Fe, Co or Ni that is really a metal, as FeSe is, though a real gap may also be over twice as wide.", "r²SCAN can choose the wrong magnetic order, or give one to a crystal that really has none."], "caution": "Some of these results are doubtful; see the notes after them.", "structure": {"cell": {"a": 3.927, "b": 16.965, "c": 12.14}, "sites": [["Sr", "4a", 0, 0.1196, 0], ["Sr", "4a", 0, 0.1135, 0.3606], ["Ni", "4a", 0, 0.437, 0.1149], ["Hf", "4a", 0, 0.2007, 0.6956], ["S", "4a", 0, 0.0498, 0.7004], ["S", "4a", 0, 0.295, 0.3355], ["S", "4a", 0, 0.3076, 0.0526], ["S", "4a", 0, 0.3469, 0.6821], ["S", "4a", 0, 0.4974, 0.95]], "relaxed_in": "r²SCAN", "starting_structure": "a calculated one from the Alexandria database"}, "values": {"refractive_index_at_long_wavelengths": 2.52, "electronic_permittivity": 6.33, "refractive_index_at_589_nm": 2.81, "refractive_index_at_589_nm_by_polarisation": {"along a": 3.09, "along b": 2.71, "along c": 2.62}, "birefringence_at_long_wavelengths": 0.285, "birefringence_at_589_nm": 0.465, "abbe_number": null, "onset_of_direct_absorption_at_1_per_μm_eV": 1.52, "onset_above_band_gap_eV": 0.22, "onset_of_direct_absorption_at_10_per_μm_eV": 2.45, "direct_absorption_at_589_nm_per_μm": 2.5, "efficiency_of_an_ideal_solar_cell_0.5_μm_thick_by_direct_absorption_percent": 25.0}, "ground_state": {"method": "r²SCAN", "program": "dft", "energy_above_hull_meV_per_atom": 52, "magnetic_order": "antiferromagnetic"}, "notes_on_the_results": {"notes": ["Every transition is moved up by 1.03 eV, which makes the least direct gap 1.41 eV, as in HSE06. The band gap in HSE06 is 1.30 eV, and without phonons nothing is absorbed between the two.", "The transition across r²SCAN's least direct gap is forbidden or nearly so: its Kane energy 2|p|²/m is under 0.01 eV. The first transition at that point whose mean Kane energy is 1 eV or more lies 2.62 eV higher.", "Some polarisation reaches 1 per μm at 1.48 eV, and at 1.97 eV all of them do, a spread of 0.49 eV. By axis, it is first reached at 1.48 eV along a, 1.97 eV along b and 1.82 eV along c. In between, the strongest absorption falls back to 1.8 per μm, at 1.94 eV.", "Up to 8 eV, the mean ε₂, smoothed by 0.1 eV, has peaks of 0.97 at 1.7 eV, 3.0 at 2.6 eV and 5.1 at 4.3 eV.", "Light of 589 nm lies above the direct gap, so the index there is the real part of a complex one, which we haven't tested and which can change fast with the wavelength. The mean index rises by 0.1934 from 656 to 486 nm, for an Abbe number of 9.4, which doesn't count, since the crystal absorbs at or near those wavelengths.", "Sunlight (AM1.5G) offers 35.8 mA/cm² above the band gap of 1.30 eV, of which a film 500 nm thick on a mirror, with no reflection at its front, absorbs 27.2 by direct transitions. With only the radiative loss of a perfect absorber with that gap, a film's efficiency would be 25.0%. That is as uncertain as the absorption near the edge.", "The shift exceeds the gap that it corrects, so the strength of the absorption near the edge is uncertain. Where that absorption is strong, the index is uncertain too, even at long wavelengths. In a magnet one shift for all transitions is crude, and those within an ion's own shell, which colour many such crystals, are missing.", "The order of its spins splits polarisations that the given structure makes alike, so the spread of the onsets is unsure, and the birefringence may owe something to that order."]}, "run_times": {"this_property": ["HSE06 single point with band energies (36 atoms, 12 k-points, bands at 6 k-points, spin-polarised): 2.7 min on 32 vCPUs (AMD EPYC).", "r²SCAN single point with independent-particle optics (36 atoms, 96 k-points, 48-point k-mesh for the optics, 418 bands, k·p interpolation between the k-points, spin-polarised): 8.2 min on 16 vCPUs (AMD EPYC).", "r²SCAN single point with independent-particle optics (36 atoms, 96 k-points, 1 k-point for the optics, 124 empty bands, spin-polarised): 5.5 min on 16 vCPUs (AMD EPYC).", "Together these used 5.1 vCPU-hours."]}}